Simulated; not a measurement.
{"subject": "A step of wet etching: the Hf–O bond of HfF₃–OHf(OH)₃, attacked in water by H₂O₂, keeping its O–O bond, with 3 further water molecules", "context": "The cluster is a free molecule that stands for one site of HfO₂, with no lattice to hold it. A metal starts with at most four neighbours here, fewer than it has in many solids, and so may react far more easily than its film. Its levels include its uptake of water, which is taken to be fast, so they aren't like for like with a nonmetal's. It can take up only the case's own few waters, which it shares with any second metal, so it may still have too few. The etchant is met in peroxide baths. Clusters and etchants are crossed systematically, so this needn't be a workable etch, and one step's rate isn't a film's etch rate.", "cluster_smiles": "[OH][Hf]([OH])([OH])[O:2][Hf:1]([F])([F])[F]", "etchant_smiles": "[OH:3]O", "numbered_atoms": "1 is the centre, 2 leaves it, and 3 or an atom like it attacks. Protons on N, O, S and halogens are free to move, so the names are of the starting forms.", "total_charge": 0, "method": {"search": "A learned potential (OrbMol-v2), with a correction for the solvent that we fitted to DFT, searched at random for the complexes, intermediates and saddles, with protons passing directly or by way of the other molecules. It kept only paths on which the named etchant breaks the named bond, though a water may bind the centre too, and which leave the cluster's other bonds whole. So an attack by another of the molecules, on another bond or on a capping group may be faster. It also left out structures with a further bridge to a metal, which can be much lower. Most of that search ran on a quicker network that we taught to copy the potential, which then refined the lowest. A second search tried more of the waters on each metal, and other ways of sharing them and their protons, at the minima and saddles of the likelier paths, and a third did so again at those that then seemed to decide the barrier. DFT converged those that seemed clearly lower, and ωB97M-V chose among them. B3LYP-D4 binds each of a metal's ligands about 10 kJ/mol more weakly than ωB97M-V. That, and its liking for H₃O⁺, were then allowed for in choosing those forms, the paths and the side wells. All structures are closed shells, so no path by way of radicals, or of the solid's own electrons and holes, was searched.", "structures_and_vibrations": "B3LYP-D4 in PySCF, in a C-PCM continuum of water with SMD's radii (but at least 2 Å for metals), then converged the lowest candidates, followed each saddle downhill to both its ends by relaxations in short steps, and gave the vibrations, by differences of its forces. Its basis is def2-SVP on H to F, and def2-TZVP on heavier atoms without the main groups' f functions, with diffuse functions on N, chalcogens and halogens. Every structure, vibration and energy here is from DFT or beyond. ", "energies": "Final energies are single points by PySCF, in the def2-TZVPD basis with density fitting, in SMD's continuum of water at 25 °C, with SMD18's radii for Br and I and at least 2 Å for each metal. Elements past Kr have def2's scalar-relativistic core potentials, and there is no other relativity, no spin–orbit coupling and no counterpoise correction. The second continuum is C-PCM, with 1.2 times the van der Waals radii (1.32 Å for H, and at least 2.4 Å for metals) and no surface tensions. The values in a vacuum are on the same structures. There most ions with two or more negative charges don't bind their last electrons, which only the basis holds in. CCSD(T) is a composite estimate of its basis limit in a vacuum, with ωB97M-V's solvation energy added: Hartree–Fock in quadruple zeta, MP2's correlation extrapolated from triple and quadruple zeta (both by PySCF), and Psi4's DLPNO-CCSD(T) less its local MP2 in triple zeta, with its normal cut-offs, but for a tight one on pairs and looser ones on triples. The bases are jun-cc-pV(n+d)Z for H, B to F and Al to Cl, cc-pwCVnZ for the d block, and aug-cc-pwCVnZ less its highest diffuse shell for the heavier p block, with core potentials from Cu on. The d block's outer cores and the heavier p block's d shells are correlated, and other cores are frozen. On 14 small reactions of ours, the local approximation was 0.014 eV (0.6% of their mean size) from canonical CCSD(T) on average, and at most 0.04 eV (3%), and bound every complex a little too weakly.", "charges_and_bond_orders": "Charges, Wiberg's bond orders (both in intrinsic atomic orbitals) and frontier levels are ωB97M-V's in SMD. Atoms are numbered by their lines in that point's own structure, and angles are in degrees.", "free_energies": "A free energy adds to each method's energy the zero-point and thermal terms of a rigid rotor and harmonic oscillator, with Grimme's free-rotor entropy for soft modes, at 1 mol/L. Each state is the lowest arrangement that was found for it, with no symmetry number or entropy of conformers, so values are for one bond. Changes of conformer and of hydrogen bonds, the moves of protons away from an intermediate's centre or within the reactants' and products' complexes, and a metal's uptake of water are all taken to be fast.", "barriers_and_rates": "The barrier is the largest rise in free energy along the path, from the separate reactants, their complex, or any intermediate that is reached before that rise's top. B3LYP-D4, with estimated thermal terms, judges which minima off the path are so reached. But where such a minimum seemed deep enough to raise the barrier, and its way in lay within about 30 kJ/mol of that top, ωB97M-V at 25 °C settles it for all methods. Every method's barrier is along the path that is lowest by ωB97M-V, which needn't be its own lowest. Rates are Eyring's, with no tunnelling or recrossing. The continuum is that of pure water at 25 °C at every temperature, which is a rough stand-in for a hot or concentrated bath, and its own entropy is counted in the energy. Bringing molecules together costs a gas's entropy here, so a barrier from the separate reactants probably grows too fast with temperature, by roughly 15 kJ/mol in 100 K, and these rates give no reliable activation energy."}, "known_errors": "These calculations missed their check against measurements, in every method. On 31 measured rates of molecules in water, ωB97M-V's barriers are 13 kJ/mol (17%) off on average, which is over a hundredfold in rate. It orders 49 of 53 clearly different pairs of molecules' rates rightly, but its differences are about as far off as the measured ones are large. Against 19 etch rates of Si, Ge and their compounds, each taken as one site's barrier, it's 27 kJ/mol (30%) off, and orders only 16 of 21 clear pairs rightly, so it doesn't predict selectivities. Its 22 activation energies are 30 kJ/mol (51%) too low on average. No molecule tested an oxidation, fluoride's attack on Si, or any bond of Si or Ge but Si–O, and nothing tested HfO₂, ZrO₂, a low-k film or any III–V compound but AlN. For metals, ωB97M-V's barriers are 15 kJ/mol (29%) too low on average for eight exchanges on dissolved Al and Ga. Against nine etch rates of metals' oxides they are 44 (54%) too low, and order only 8 of 14 clear pairs rightly. In our own tests, three new searches in place of the one, with an earlier and less thorough way of following them up, moved 102 barriers by 4 kJ/mol (6%) on average, 13 of them by over 10, and by at most 26. Converging and vibrating the structures again in a triple-zeta basis on every atom moved 21 smaller cases' barriers by 1.2 kJ/mol (1.4%) on average, and by at most 4. The forces leave out the grid's response. Adding it, on a finer grid, moved 34 structures' free energies by 0.3 kJ/mol on average (0.4% of a typical barrier), and by at most 3.", "separate_reactants": {"about": "The zero of every level is the cluster alone at 1 mol/L, and the etchant together with its waters at 1 mol/L, each in the continuum. Its metal has taken up no more water there, so the other levels include any that it then binds.", "cluster": {"centre": "Hf6", "centre's_charge": 2.06, "centre's_neighbours": [{"atoms": "Hf6–O5", "group": "O(Hf), which leaves", "length_ang": 1.922, "bond_order": 1.01, "charge": -0.85, "hydrogen_bonds_accepted": 0}, {"atoms": "Hf6–F7", "group": "F", "length_ang": 1.956, "bond_order": 0.73, "charge": -0.57, "hydrogen_bonds_accepted": 0, "angle_from_the_leaving_atom": 108}, {"atoms": "Hf6–F8", "group": "F", "length_ang": 1.958, "bond_order": 0.73, "charge": -0.56, "hydrogen_bonds_accepted": 0, "angle_from_the_leaving_atom": 108}, {"atoms": "Hf6–F9", "group": "F", "length_ang": 1.957, "bond_order": 0.73, "charge": -0.56, "hydrogen_bonds_accepted": 0, "angle_from_the_leaving_atom": 107}], "highest_filled_eV": -11.268, "lowest_empty_eV": 0.466, "imaginary_modes_counted_as_real_per_cm": ["18i"]}, "etchant_with_its_waters": {"molecules": "H₂O₂ + 3 H₂O", "highest_filled_eV": -10.452}}, "mechanism": "binding first: the metal takes a new group, beside its waters or in place of one, and the bond breaks afterwards", "lowest_path_found": [{"point": "the reactants' complex", "molecules": "Hf₂H₉O₇F₃ + H₂O₂", "free_energy_at_25_C_kJ_per_mol": {"ωB97M-V": -104.4, "PBE0-D3(BJ)": -84.3, "r²SCAN-D4": -101.9, "LC-ωPBE-D3(BJ)": -101.4, "ωB97M-V in C-PCM": -147.0}, "energy_without_thermal_terms_by_ωB97M-V_kJ_per_mol": -180.1, "centre": "Hf6", "centre's_charge": 1.89, "centre's_neighbours": [{"atoms": "Hf6–O5", "group": "OH(Hf), which leaves", "length_ang": 2.117, "bond_order": 0.54, "charge": -0.82, "hydrogen_bonds_accepted": 0}, {"atoms": "Hf6–F7", "group": "F", "length_ang": 1.991, "bond_order": 0.68, "charge": -0.58, "hydrogen_bonds_accepted": 0, "angle_from_the_leaving_atom": 162}, {"atoms": "Hf6–F8", "group": "F", "length_ang": 1.981, "bond_order": 0.7, "charge": -0.57, "hydrogen_bonds_accepted": 0, "angle_from_the_leaving_atom": 97}, {"atoms": "Hf6–F9", "group": "F", "length_ang": 1.979, "bond_order": 0.7, "charge": -0.57, "hydrogen_bonds_accepted": 0, "angle_from_the_leaving_atom": 94}, {"atoms": "Hf6–O12", "group": "OH₂", "length_ang": 2.228, "bond_order": 0.39, "charge": -0.72, "hydrogen_bonds_accepted": 0, "angle_from_the_leaving_atom": 83}, {"atoms": "Hf6–O13", "group": "OH₂", "length_ang": 2.228, "bond_order": 0.39, "charge": -0.72, "hydrogen_bonds_accepted": 0, "angle_from_the_leaving_atom": 83}]}, {"point": "saddle 1", "what": "Between the two ends of its descents, Hf6–O11 forms.", "unstable_mode_per_cm": "73i", "that_mode_mostly_changes": ["Hf6–O11"], "free_energy_at_25_C_kJ_per_mol": {"ωB97M-V": -82.8, "PBE0-D3(BJ)": -59.9, "r²SCAN-D4": -77.1, "LC-ωPBE-D3(BJ)": -78.5, "ωB97M-V in C-PCM": -112.2}, "energy_without_thermal_terms_by_ωB97M-V_kJ_per_mol": -154.4, "centre": "Hf6", "centre's_charge": 1.96, "centre's_neighbours": [{"atoms": "Hf6–O5", "group": "OH(Hf), which leaves", "length_ang": 2.148, "bond_order": 0.49, "charge": -0.82, "hydrogen_bonds_accepted": 0}, {"atoms": "Hf6–F7", "group": "F", "length_ang": 1.996, "bond_order": 0.68, "charge": -0.58, "hydrogen_bonds_accepted": 0, "angle_from_the_leaving_atom": 174}, {"atoms": "Hf6–F8", "group": "F", "length_ang": 2.003, "bond_order": 0.62, "charge": -0.57, "hydrogen_bonds_accepted": 1, "angle_from_the_leaving_atom": 87}, {"atoms": "Hf6–F9", "group": "F", "length_ang": 1.964, "bond_order": 0.73, "charge": -0.56, "hydrogen_bonds_accepted": 0, "angle_from_the_leaving_atom": 90}, {"atoms": "Hf6–O11", "group": "OH(O)", "length_ang": 3.538, "bond_order": 0.03, "charge": -0.46, "hydrogen_bonds_accepted": 0, "angle_from_the_leaving_atom": 77}, {"atoms": "Hf6–O12", "group": "OH", "length_ang": 2.007, "bond_order": 0.77, "charge": -0.83, "hydrogen_bonds_accepted": 1, "angle_from_the_leaving_atom": 91}]}, {"point": "intermediate 1", "what": "an intermediate with the bond whole, and a new group other than water on the metal", "molecules": "Hf₂H₁₁O₉F₃", "free_energy_at_25_C_kJ_per_mol": {"ωB97M-V": -124.7, "PBE0-D3(BJ)": -94.9, "r²SCAN-D4": -120.3, "LC-ωPBE-D3(BJ)": -118.3, "ωB97M-V in C-PCM": -173.7}, "energy_without_thermal_terms_by_ωB97M-V_kJ_per_mol": -194.5, "centre": "Hf6", "centre's_charge": 1.86, "centre's_neighbours": [{"atoms": "Hf6–O5", "group": "OH(Hf), which leaves", "length_ang": 2.158, "bond_order": 0.49, "charge": -0.82, "hydrogen_bonds_accepted": 0}, {"atoms": "Hf6–F7", "group": "F", "length_ang": 1.996, "bond_order": 0.68, "charge": -0.58, "hydrogen_bonds_accepted": 0, "angle_from_the_leaving_atom": 172}, {"atoms": "Hf6–F8", "group": "F", "length_ang": 2.038, "bond_order": 0.58, "charge": -0.59, "hydrogen_bonds_accepted": 1, "angle_from_the_leaving_atom": 88}, {"atoms": "Hf6–F9", "group": "F", "length_ang": 1.977, "bond_order": 0.71, "charge": -0.57, "hydrogen_bonds_accepted": 0, "angle_from_the_leaving_atom": 93}, {"atoms": "Hf6–O11", "group": "OH(O)", "length_ang": 2.335, "bond_order": 0.3, "charge": -0.4, "hydrogen_bonds_accepted": 0, "angle_from_the_leaving_atom": 85}, {"atoms": "Hf6–O12", "group": "OH", "length_ang": 2.052, "bond_order": 0.69, "charge": -0.84, "hydrogen_bonds_accepted": 1, "angle_from_the_leaving_atom": 86}]}, {"point": "saddle 2", "what": "Between the two ends of its descents, H24 moves from O10 to O14.", "unstable_mode_per_cm": "481i", "that_mode_mostly_changes": ["O10–H24", "O14–H24"], "free_energy_at_25_C_kJ_per_mol": {"ωB97M-V": -123.6, "PBE0-D3(BJ)": -95.1, "r²SCAN-D4": -121.3, "LC-ωPBE-D3(BJ)": -119.6, "ωB97M-V in C-PCM": -171.2}, "energy_without_thermal_terms_by_ωB97M-V_kJ_per_mol": -188.8, "centre": "Hf6", "centre's_charge": 1.85, "centre's_neighbours": [{"atoms": "Hf6–O5", "group": "OH(Hf), which leaves", "length_ang": 2.179, "bond_order": 0.46, "charge": -0.82, "hydrogen_bonds_accepted": 0}, {"atoms": "Hf6–F7", "group": "F", "length_ang": 1.996, "bond_order": 0.67, "charge": -0.59, "hydrogen_bonds_accepted": 0, "angle_from_the_leaving_atom": 176}, {"atoms": "Hf6–F8", "group": "F", "length_ang": 1.989, "bond_order": 0.68, "charge": -0.58, "hydrogen_bonds_accepted": 0, "angle_from_the_leaving_atom": 90}, {"atoms": "Hf6–F9", "group": "F", "length_ang": 2.008, "bond_order": 0.65, "charge": -0.6, "hydrogen_bonds_accepted": 0, "angle_from_the_leaving_atom": 87}, {"atoms": "Hf6–O10", "group": "O(O)", "length_ang": 2.242, "bond_order": 0.39, "charge": -0.46, "hydrogen_bonds_accepted": 1, "angle_from_the_leaving_atom": 85}, {"atoms": "Hf6–O12", "group": "OH", "length_ang": 2.101, "bond_order": 0.58, "charge": -0.85, "hydrogen_bonds_accepted": 2, "angle_from_the_leaving_atom": 87}], "other_changing_bonds": [{"atoms": "O10–H24", "length_ang": 1.233, "bond_order": 0.39}, {"atoms": "O14–H24", "length_ang": 1.179, "bond_order": 0.44}]}, {"point": "intermediate 2", "what": "an intermediate with the bond whole, and a new group other than water on the metal", "molecules": "Hf₂H₁₁O₉F₃", "free_energy_at_25_C_kJ_per_mol": {"ωB97M-V": -146.9, "PBE0-D3(BJ)": -111.7, "r²SCAN-D4": -143.2, "LC-ωPBE-D3(BJ)": -135.3, "ωB97M-V in C-PCM": -193.1}, "energy_without_thermal_terms_by_ωB97M-V_kJ_per_mol": -215.6, "centre": "Hf6", "centre's_charge": 1.8, "centre's_neighbours": [{"atoms": "Hf6–O5", "group": "OH(Hf), which leaves", "length_ang": 2.176, "bond_order": 0.46, "charge": -0.82, "hydrogen_bonds_accepted": 0}, {"atoms": "Hf6–F7", "group": "F", "length_ang": 2.001, "bond_order": 0.67, "charge": -0.59, "hydrogen_bonds_accepted": 0, "angle_from_the_leaving_atom": 177}, {"atoms": "Hf6–F8", "group": "F", "length_ang": 2.05, "bond_order": 0.55, "charge": -0.58, "hydrogen_bonds_accepted": 1, "angle_from_the_leaving_atom": 88}, {"atoms": "Hf6–F9", "group": "F", "length_ang": 2.017, "bond_order": 0.62, "charge": -0.61, "hydrogen_bonds_accepted": 0, "angle_from_the_leaving_atom": 86}, {"atoms": "Hf6–O10", "group": "O(O)", "length_ang": 2.092, "bond_order": 0.56, "charge": -0.55, "hydrogen_bonds_accepted": 0, "angle_from_the_leaving_atom": 89}, {"atoms": "Hf6–O11", "group": "OH(O)", "length_ang": 2.24, "bond_order": 0.33, "charge": -0.42, "hydrogen_bonds_accepted": 0, "angle_from_the_leaving_atom": 87}, {"atoms": "Hf6–O12", "group": "OH₂", "length_ang": 2.283, "bond_order": 0.34, "charge": -0.68, "hydrogen_bonds_accepted": 0, "angle_from_the_leaving_atom": 91}], "imaginary_modes_counted_as_real_per_cm": ["36i"]}, {"point": "saddle 3", "what": "Between the two ends of its descents, Hf6–O11 goes from 2.23 to 2.12 Å and H23 moves from O11 to O1.", "unstable_mode_per_cm": "599i", "that_mode_mostly_changes": ["O11–H23", "O1–H23"], "free_energy_at_25_C_kJ_per_mol": {"ωB97M-V": -138.4, "PBE0-D3(BJ)": -108.1, "r²SCAN-D4": -142.5, "LC-ωPBE-D3(BJ)": -130.6, "ωB97M-V in C-PCM": -176.8}, "energy_without_thermal_terms_by_ωB97M-V_kJ_per_mol": -207.9, "note": "By ωB97M-V, with the thermal terms, it lies under a neighbouring minimum, and so is no barrier from that side.", "centre": "Hf6", "centre's_charge": 1.79, "centre's_neighbours": [{"atoms": "Hf6–O5", "group": "OH(Hf), which leaves", "length_ang": 2.203, "bond_order": 0.42, "charge": -0.79, "hydrogen_bonds_accepted": 0}, {"atoms": "Hf6–F7", "group": "F", "length_ang": 2.033, "bond_order": 0.6, "charge": -0.62, "hydrogen_bonds_accepted": 0, "angle_from_the_leaving_atom": 83}, {"atoms": "Hf6–F8", "group": "F", "length_ang": 2.0, "bond_order": 0.67, "charge": -0.59, "hydrogen_bonds_accepted": 0, "angle_from_the_leaving_atom": 172}, {"atoms": "Hf6–F9", "group": "F", "length_ang": 2.012, "bond_order": 0.64, "charge": -0.6, "hydrogen_bonds_accepted": 0, "angle_from_the_leaving_atom": 94}, {"atoms": "Hf6–O10", "group": "O(O)", "length_ang": 2.124, "bond_order": 0.5, "charge": -0.52, "hydrogen_bonds_accepted": 2, "angle_from_the_leaving_atom": 88}, {"atoms": "Hf6–O11", "group": "O(O)", "length_ang": 2.171, "bond_order": 0.41, "charge": -0.47, "hydrogen_bonds_accepted": 1, "angle_from_the_leaving_atom": 87}, {"atoms": "Hf6–O12", "group": "OH₂", "length_ang": 2.312, "bond_order": 0.31, "charge": -0.7, "hydrogen_bonds_accepted": 0, "angle_from_the_leaving_atom": 85}], "other_changing_bonds": [{"atoms": "O1–H23", "length_ang": 1.201, "bond_order": 0.42}, {"atoms": "O11–H23", "length_ang": 1.214, "bond_order": 0.41}]}, {"point": "intermediate 3", "what": "an intermediate with the bond whole, and a new group other than water on the metal", "molecules": "Hf₂H₁₁O₉F₃", "free_energy_at_25_C_kJ_per_mol": {"ωB97M-V": -137.3, "PBE0-D3(BJ)": -105.1, "r²SCAN-D4": -138.3, "LC-ωPBE-D3(BJ)": -128.1, "ωB97M-V in C-PCM": -175.1}, "energy_without_thermal_terms_by_ωB97M-V_kJ_per_mol": -209.5, "centre": "Hf6", "centre's_charge": 1.78, "centre's_neighbours": [{"atoms": "Hf6–O5", "group": "OH(Hf), which leaves", "length_ang": 2.215, "bond_order": 0.41, "charge": -0.79, "hydrogen_bonds_accepted": 0}, {"atoms": "Hf6–F7", "group": "F", "length_ang": 2.004, "bond_order": 0.66, "charge": -0.59, "hydrogen_bonds_accepted": 0, "angle_from_the_leaving_atom": 172}, {"atoms": "Hf6–F8", "group": "F", "length_ang": 2.043, "bond_order": 0.58, "charge": -0.63, "hydrogen_bonds_accepted": 0, "angle_from_the_leaving_atom": 82}, {"atoms": "Hf6–F9", "group": "F", "length_ang": 2.021, "bond_order": 0.62, "charge": -0.61, "hydrogen_bonds_accepted": 0, "angle_from_the_leaving_atom": 93}, {"atoms": "Hf6–O10", "group": "O(O)", "length_ang": 2.126, "bond_order": 0.5, "charge": -0.53, "hydrogen_bonds_accepted": 1, "angle_from_the_leaving_atom": 90}, {"atoms": "Hf6–O11", "group": "O(O)", "length_ang": 2.118, "bond_order": 0.49, "charge": -0.53, "hydrogen_bonds_accepted": 1, "angle_from_the_leaving_atom": 88}, {"atoms": "Hf6–O12", "group": "OH₂", "length_ang": 2.316, "bond_order": 0.31, "charge": -0.7, "hydrogen_bonds_accepted": 0, "angle_from_the_leaving_atom": 86}]}, {"point": "saddle 4", "what": "Between the two ends of its descents, Hf6–O5 breaks.", "unstable_mode_per_cm": "99i", "that_mode_mostly_changes": ["O5–Hf6"], "free_energy_at_25_C_kJ_per_mol": {"ωB97M-V": -81.5, "PBE0-D3(BJ)": -56.9, "r²SCAN-D4": -87.2, "LC-ωPBE-D3(BJ)": -72.1, "ωB97M-V in C-PCM": -124.1}, "energy_without_thermal_terms_by_ωB97M-V_kJ_per_mol": -156.5, "centre": "Hf6", "centre's_charge": 1.87, "centre's_neighbours": [{"atoms": "Hf6–O5", "group": "OH(Hf), which leaves", "length_ang": 2.937, "bond_order": 0.1, "charge": -0.82, "hydrogen_bonds_accepted": 1}, {"atoms": "Hf6–F7", "group": "F", "length_ang": 2.008, "bond_order": 0.66, "charge": -0.6, "hydrogen_bonds_accepted": 0, "angle_from_the_leaving_atom": 130}, {"atoms": "Hf6–F8", "group": "F", "length_ang": 1.979, "bond_order": 0.7, "charge": -0.58, "hydrogen_bonds_accepted": 0, "angle_from_the_leaving_atom": 140}, {"atoms": "Hf6–F9", "group": "F", "length_ang": 2.003, "bond_order": 0.63, "charge": -0.6, "hydrogen_bonds_accepted": 0, "angle_from_the_leaving_atom": 65}, {"atoms": "Hf6–O10", "group": "O(O)", "length_ang": 2.08, "bond_order": 0.56, "charge": -0.53, "hydrogen_bonds_accepted": 1, "angle_from_the_leaving_atom": 81}, {"atoms": "Hf6–O11", "group": "O(O)", "length_ang": 2.109, "bond_order": 0.5, "charge": -0.53, "hydrogen_bonds_accepted": 1, "angle_from_the_leaving_atom": 76}, {"atoms": "Hf6–O12", "group": "OH₂", "length_ang": 2.324, "bond_order": 0.3, "charge": -0.72, "hydrogen_bonds_accepted": 0, "angle_from_the_leaving_atom": 59}]}, {"point": "the products' complex", "molecules": "HfH₉O₆⁺ + HfH₂O₃F₃⁻", "free_energy_at_25_C_kJ_per_mol": {"ωB97M-V": -106.1, "PBE0-D3(BJ)": -85.9, "r²SCAN-D4": -112.0, "LC-ωPBE-D3(BJ)": -100.7, "ωB97M-V in C-PCM": -148.7}, "energy_without_thermal_terms_by_ωB97M-V_kJ_per_mol": -171.8, "centre": "Hf6", "centre's_charge": 1.88, "centre's_neighbours": [{"atoms": "Hf6–O5", "group": "OH₂(Hf), which leaves", "length_ang": 3.996, "bond_order": 0, "charge": -0.72, "hydrogen_bonds_accepted": 0}, {"atoms": "Hf6–F7", "group": "F", "length_ang": 2.003, "bond_order": 0.64, "charge": -0.61, "hydrogen_bonds_accepted": 0}, {"atoms": "Hf6–F8", "group": "F", "length_ang": 1.99, "bond_order": 0.69, "charge": -0.58, "hydrogen_bonds_accepted": 0}, {"atoms": "Hf6–F9", "group": "F", "length_ang": 2.009, "bond_order": 0.63, "charge": -0.61, "hydrogen_bonds_accepted": 0}, {"atoms": "Hf6–O10", "group": "O(O)", "length_ang": 2.079, "bond_order": 0.56, "charge": -0.52, "hydrogen_bonds_accepted": 1}, {"atoms": "Hf6–O11", "group": "O(O)", "length_ang": 2.085, "bond_order": 0.55, "charge": -0.53, "hydrogen_bonds_accepted": 1}, {"atoms": "Hf6–O12", "group": "OH₂", "length_ang": 2.236, "bond_order": 0.38, "charge": -0.73, "hydrogen_bonds_accepted": 0}], "imaginary_modes_counted_as_real_per_cm": ["22i"]}], "barrier": {"at_25_C_kJ_per_mol": {"ωB97M-V": 65.4, "PBE0-D3(BJ)": 54.8, "r²SCAN-D4": 56.0, "LC-ωPBE-D3(BJ)": 63.3, "ωB97M-V in C-PCM": 69.0}, "range_over_the_methods_kJ_per_mol": 14.2, "that_range_as_percent_of_ωB97M-V's_barrier": 22, "by_ωB97M-V_it_runs": "from intermediate 2 to saddle 4", "its_parts_by_ωB97M-V_kJ_per_mol": {"energy_in_a_vacuum": 78.9, "the_continuum": -19.8, "zero_point_energy": 1.0, "thermal_enthalpy": -4.8, "minus_T_times_entropy": 10.1}, "the_same_rise_by_the_structures'_B3LYP-D4_kJ_per_mol": 54.7}, "rates": [{"celsius": 25, "barrier_by_ωB97M-V_kJ_per_mol": 65.4, "log10_of_the_rate_per_second_with_1_mol_per_L_of_etchant": {"ωB97M-V": 1.3, "PBE0-D3(BJ)": 3.2, "r²SCAN-D4": 3.0, "LC-ωPBE-D3(BJ)": 1.7, "ωB97M-V in C-PCM": 0.7}}, {"celsius": 80, "barrier_by_ωB97M-V_kJ_per_mol": 67.1, "log10_of_the_rate_per_second_with_1_mol_per_L_of_etchant": {"ωB97M-V": 2.9, "PBE0-D3(BJ)": 4.5, "r²SCAN-D4": 4.3, "LC-ωPBE-D3(BJ)": 3.3, "ωB97M-V in C-PCM": 2.4}}], "another_path": {"mechanism": "binding first: the metal takes a new group, beside its waters or in place of one, and the bond breaks afterwards", "points": ["the reactants' complex", "saddle 1", "intermediate 1", "saddle 2", "intermediate 2", {"point": "saddle 5", "what": "Between the two ends of its descents, Hf6–O11 goes from 2.36 to 2.08 Å, Hf6–O5 breaks and H23 moves from O11 to O5.", "unstable_mode_per_cm": "100i", "that_mode_mostly_changes": ["O5–Hf6"], "free_energy_at_25_C_kJ_per_mol": {"ωB97M-V": -80.7, "PBE0-D3(BJ)": -55.8, "r²SCAN-D4": -85.0, "LC-ωPBE-D3(BJ)": -72.2, "ωB97M-V in C-PCM": -128.7}, "energy_without_thermal_terms_by_ωB97M-V_kJ_per_mol": -148.5, "centre": "Hf6", "centre's_charge": 1.91, "centre's_neighbours": [{"atoms": "Hf6–O5", "group": "OH(Hf), which leaves", "length_ang": 2.929, "bond_order": 0.11, "charge": -0.83, "hydrogen_bonds_accepted": 1}, {"atoms": "Hf6–F7", "group": "F", "length_ang": 1.976, "bond_order": 0.71, "charge": -0.57, "hydrogen_bonds_accepted": 0, "angle_from_the_leaving_atom": 150}, {"atoms": "Hf6–F8", "group": "F", "length_ang": 1.987, "bond_order": 0.69, "charge": -0.58, "hydrogen_bonds_accepted": 0, "angle_from_the_leaving_atom": 123}, {"atoms": "Hf6–F9", "group": "F", "length_ang": 1.987, "bond_order": 0.67, "charge": -0.59, "hydrogen_bonds_accepted": 0, "angle_from_the_leaving_atom": 71}, {"atoms": "Hf6–O10", "group": "O(O)", "length_ang": 2.088, "bond_order": 0.55, "charge": -0.5, "hydrogen_bonds_accepted": 1, "angle_from_the_leaving_atom": 68}, {"atoms": "Hf6–O11", "group": "OH(O)", "length_ang": 2.294, "bond_order": 0.29, "charge": -0.41, "hydrogen_bonds_accepted": 0, "angle_from_the_leaving_atom": 55}, {"atoms": "Hf6–O12", "group": "OH₂", "length_ang": 2.216, "bond_order": 0.4, "charge": -0.72, "hydrogen_bonds_accepted": 0, "angle_from_the_leaving_atom": 74}], "other_changing_bonds": [{"atoms": "O5–H23", "length_ang": 1.523, "bond_order": 0.18}, {"atoms": "O11–H23", "length_ang": 1.034, "bond_order": 0.64}], "other_imaginary_modes_counted_as_real_per_cm": ["23i"]}, "the products' complex"], "barrier_at_25_C_kJ_per_mol": {"ωB97M-V": 66.2, "PBE0-D3(BJ)": 55.9, "r²SCAN-D4": 58.2, "LC-ωPBE-D3(BJ)": 63.1, "ωB97M-V in C-PCM": 64.4}}, "net_reaction": {"about": "That bond's reaction with the neutral reagent, between separate molecules in the continuum with no explicit water, each at 1 mol/L but for water, which is pure. Against eight measured equilibria, ωB97M-V's net reactions are 28 kJ/mol (109%) too favourable for the four in which HF replaces a borate's OH, and 6 (47%) off on average for the rest.", "smiles": "OO + [OH][Hf]([OH])([OH])[O][Hf]([F])([F])[F] >> O[O][Hf]([F])([F])[F] + [OH][Hf]([OH])([OH])[OH]", "free_energy_at_25_C_kJ_per_mol": {"ωB97M-V": 11.2, "PBE0-D3(BJ)": 15.4, "r²SCAN-D4": 6.1, "LC-ωPBE-D3(BJ)": 15.8, "CCSD(T)": 11.1, "ωB97M-V in C-PCM": 13.8}, "energy_without_thermal_terms_by_ωB97M-V_kJ_per_mol": 19.5}, "other_saddles_or_held_points": {"about": "These are the structures' own B3LYP-D4 energies, with no thermal terms, above the reactants' complex. None is on the paths above.", "list": [{"between": ["the reactants' complex", "intermediate 2"], "is_a_saddle": true, "energy_kJ_per_mol": 48.3, "changing_bonds_ang": ["Hf–O 3.07", "O–H 1.57"]}, {"between": ["the products' complex", "an intermediate with the bond whole, and a new group other than water on the metal"], "is_a_saddle": true, "energy_kJ_per_mol": 49.2, "changing_bonds_ang": ["O–Hf 3.01", "O–H 1.08", "O–H 1.38"]}, {"between": ["intermediate 2", "an intermediate with the bond whole, and a new group other than water on the metal"], "is_a_saddle": true, "energy_kJ_per_mol": 68.0, "changing_bonds_ang": ["O–H 1.26", "O–H 1.17"]}]}, "starts_in_the_search": 8043, "series": ["MF₃–OM(OH)₃, in which what changes is the element M", "HfF₃–OHf(OH)₃ with each etchant"], "structures_ang": {"the separate cluster": ["O 0.570 2.279 -0.109", "Hf -0.566 0.738 -0.627", "O -0.339 0.314 -2.553", "O -2.470 1.109 -0.211", "O 0.005 -0.851 0.437", "Hf 1.151 -1.967 1.503", "F 2.471 -0.810 2.366", "F 2.003 -3.261 0.305", "F 0.029 -2.851 2.841", "H 0.276 3.171 0.126", "H 0.057 0.878 -3.232", "H -3.187 1.251 -0.846"], "the reactants' complex": ["O 0.142 -1.039 2.002", "Hf 0.441 -1.560 0.039", "O 0.584 -3.487 0.364", "O 2.292 -1.355 -0.811", "O 0.269 0.606 -0.315", "Hf -1.224 2.063 0.049", "F -2.907 2.937 0.653", "F -1.182 2.884 -1.754", "F 0.035 3.389 0.804", "O 2.626 1.773 -1.194", "O 3.399 0.759 -1.866", "O -2.569 0.478 -0.752", "O -1.323 1.054 2.033", "O -1.230 -1.660 -1.148", "H -0.776 0.193 2.124", "H 0.670 -4.429 0.531", "H 3.185 2.014 -0.433", "H -2.128 -0.428 -0.940", "H 2.868 -2.132 -0.852", "H -3.436 0.313 -0.351", "H 0.016 -1.726 2.671", "H -2.167 0.929 2.493", "H 3.002 -0.090 -1.482", "H 1.112 1.017 -0.622", "H -1.699 -2.502 -1.243"], "saddle 1": ["O -0.172 -2.977 -0.266", "Hf 1.088 -1.041 -0.541", "O 2.639 -2.234 -0.339", "O 0.971 -1.155 -2.549", "O -0.935 -0.207 -0.536", "Hf -2.173 1.079 0.660", "F -3.364 2.380 1.595", "F -2.117 2.365 -0.874", "F -3.550 -0.319 0.711", "O 0.323 3.457 -1.213", "O 0.710 3.057 0.119", "O -0.885 0.926 2.192", "O 0.778 -1.019 1.713", "O 1.955 0.784 -0.316", "H 0.166 -3.795 -0.667", "H 3.117 -3.038 -0.114", "H 0.447 -1.837 2.116", "H -0.480 1.692 2.628", "H 0.343 -0.660 -3.093", "H -0.603 3.128 -1.254", "H -1.119 -2.937 -0.481", "H 0.155 -0.280 2.002", "H 1.184 2.184 -0.043", "H -1.365 -0.432 -1.377", "H 2.888 0.881 -0.076"], "intermediate 1": ["O -0.061 -3.133 -0.407", "Hf 1.076 -1.137 -0.612", "O 2.798 -2.034 -0.346", "O 0.902 -1.394 -2.595", "O -0.931 -0.254 -0.511", "Hf -1.905 1.357 0.546", "F -2.566 2.985 1.492", "F -2.202 2.279 -1.246", "F -3.634 0.403 0.629", "O 0.109 3.498 -0.827", "O 0.100 2.508 0.220", "O -0.919 0.675 2.212", "O 0.695 -1.222 1.608", "O 1.766 0.803 -0.497", "H -0.672 -3.373 -1.123", "H 3.577 -2.497 -0.027", "H 0.082 -0.477 1.944", "H -0.636 1.240 2.945", "H 0.145 -1.146 -3.142", "H -0.713 3.265 -1.318", "H -0.535 -3.303 0.424", "H 1.478 -1.239 2.179", "H 0.850 1.822 -0.076", "H -1.488 -0.623 -1.216", "H 2.683 0.994 -0.257"], "saddle 2": ["O -2.627 -1.454 1.250", "Hf -0.696 -1.273 0.794", "O 0.095 -2.667 1.921", "O 1.267 -1.221 -0.323", "O -1.090 0.331 -0.612", "Hf -0.130 2.184 -1.236", "F 0.761 3.912 -1.689", "F -0.757 1.897 -3.101", "F -1.739 3.140 -0.508", "O 0.629 2.282 0.871", "O 2.068 2.218 1.003", "O 1.661 1.094 -1.372", "O -1.120 -2.702 -0.930", "O -0.140 0.331 2.059", "H -3.107 -2.187 1.658", "H 0.736 -3.252 2.336", "H -2.015 -2.696 -1.307", "H -0.502 -2.713 -1.681", "H 2.054 -1.532 0.149", "H 1.504 -0.340 -0.779", "H 2.246 1.161 -2.141", "H -2.008 0.271 -0.924", "H 2.305 1.738 0.167", "H 0.237 1.313 1.527", "H 0.369 0.164 2.866"], "intermediate 2": ["O 0.688 2.859 0.375", "Hf -0.554 1.109 1.248", "O -0.408 1.872 3.069", "O -2.186 2.123 0.677", "O -0.122 0.297 -0.715", "Hf 0.583 -1.606 -1.501", "F 1.341 -3.322 -2.196", "F 2.170 -1.453 -0.213", "F 1.628 -0.505 -2.830", "O -1.226 -2.487 -0.928", "O -0.388 -2.564 0.276", "O -0.791 -1.410 -3.314", "O 1.588 0.358 1.576", "O -1.347 -0.718 1.730", "H 0.371 3.759 0.557", "H 0.179 2.098 3.799", "H 1.857 0.116 2.475", "H -0.414 -1.245 -4.193", "H -2.632 2.021 -0.175", "H -1.568 -1.980 -3.436", "H 1.642 2.865 0.561", "H 1.902 -0.359 0.965", "H -0.796 -1.859 0.914", "H -0.005 1.003 -1.369", "H -1.513 -0.972 2.649"], "saddle 3": ["O 1.451 -0.960 -0.235", "Hf 1.088 0.926 0.730", "O 2.049 2.103 -0.561", "O 0.838 2.290 2.154", "O -0.746 0.975 -0.314", "Hf -2.208 -0.502 -1.044", "F -2.968 1.105 -2.030", "F -3.418 -1.802 -1.964", "F -3.574 -0.083 0.372", "O -1.483 -1.855 0.425", "O -0.656 -1.998 -0.790", "O -1.008 -0.438 -3.020", "O -0.036 -0.509 2.119", "O 2.955 0.304 1.858", "H 2.065 -1.618 0.121", "H 2.293 1.911 -1.476", "H -0.633 -1.098 1.549", "H -0.607 -0.090 2.782", "H 0.678 2.266 3.106", "H -1.425 -0.035 -3.799", "H -0.558 -1.240 -3.329", "H -0.904 1.830 -0.745", "H 0.428 -1.520 -0.522", "H 3.091 0.650 2.756", "H 3.287 -0.609 1.855"], "intermediate 3": ["O 1.319 -0.693 -0.998", "Hf -0.685 0.181 -1.458", "O -2.614 0.531 -1.735", "O 0.019 1.600 -2.642", "O -0.424 1.090 0.420", "Hf 0.260 0.464 2.431", "F 1.037 0.108 4.244", "F -0.029 2.446 2.836", "F -1.632 0.215 3.098", "O 0.051 -1.571 1.853", "O 1.396 -1.060 1.497", "O 2.270 1.480 1.889", "O -0.529 -1.308 -3.157", "O -1.231 -1.691 -0.337", "H 1.425 -0.893 0.016", "H -3.435 0.109 -1.449", "H -0.732 -0.997 -4.056", "H -0.956 -2.176 -3.059", "H 0.887 1.874 -2.963", "H 2.479 2.319 2.329", "H 3.087 0.956 1.884", "H -0.650 2.034 0.426", "H 1.601 -1.481 -1.486", "H -0.738 -1.717 0.574", "H -2.175 -1.818 -0.155"], "saddle 4": ["O 1.286 -0.187 -1.206", "Hf -0.934 0.052 -1.357", "O -2.904 -0.132 -1.252", "O -0.854 1.394 -2.827", "O -0.571 1.168 0.314", "Hf 0.901 0.460 2.755", "F 0.307 -0.543 4.389", "F 2.515 0.991 3.770", "F -0.711 1.617 3.028", "O 0.901 -1.395 1.815", "O 1.949 -0.523 1.211", "O 1.466 2.336 1.505", "O -0.644 -1.549 -2.971", "O -0.743 -1.850 -0.126", "H 1.610 -0.333 -0.233", "H -3.524 -0.673 -0.747", "H -1.049 -1.409 -3.843", "H -0.777 -2.485 -2.746", "H -0.117 1.799 -3.302", "H 0.821 2.200 0.764", "H 2.352 2.327 1.106", "H -1.315 1.520 0.827", "H 1.725 -0.848 -1.764", "H -0.118 -1.721 0.670", "H -1.572 -2.215 0.219"], "the products' complex": ["O 1.099 2.946 1.030", "Hf -0.310 1.143 1.374", "O 0.097 1.326 3.309", "O -1.916 2.307 1.279", "O -0.291 1.162 -0.875", "Hf 0.212 -2.615 -2.082", "F 0.301 -4.135 -0.780", "F 1.444 -3.524 -3.353", "F -1.176 -2.432 -3.523", "O 1.619 -1.458 -1.079", "O 0.969 -0.675 -2.180", "O -1.528 -1.963 -0.839", "O 1.624 0.102 0.945", "O -1.184 -0.703 1.363", "H 1.015 3.696 1.643", "H 0.829 1.033 3.868", "H 2.436 0.632 0.900", "H -2.254 -1.511 -1.297", "H -2.356 2.851 0.614", "H -1.391 -1.476 0.053", "H 1.130 3.326 0.137", "H 1.642 -0.545 0.151", "H 0.184 0.447 -1.427", "H -1.115 1.388 -1.333", "H -1.083 -1.320 2.102"], "saddle 5": ["O 0.486 2.931 0.211", "Hf -0.708 1.128 1.073", "O -0.282 1.972 2.836", "O -2.463 2.042 0.750", "O -0.440 0.440 -0.907", "Hf 0.439 -2.177 -1.885", "F 0.970 -4.049 -1.540", "F 1.064 -2.486 -3.746", "F -1.400 -1.810 -2.541", "O 2.006 -1.115 -1.004", "O 1.619 -0.222 -2.114", "O -0.507 -2.542 0.085", "O 1.423 0.240 1.207", "O -1.386 -0.723 1.648", "H 0.385 3.791 0.652", "H 0.484 2.268 3.343", "H 2.143 0.846 1.440", "H -0.870 -1.830 0.733", "H -3.142 1.804 0.104", "H -0.244 -3.316 0.606", "H 0.400 3.102 -0.742", "H 1.728 -0.280 0.411", "H 0.877 0.341 -1.666", "H -1.155 0.641 -1.529", "H -1.427 -0.998 2.575"]}, "run_times": ["search by a learned potential (OrbMol-v2) plus a model of solvation (25 atoms): 721 s on 32 vCPUs (AMD EPYC).", "convergence of saddles, with the descents to their ends, by B3LYP-D4 in C-PCM water, in PySCF, 11 runs (25 atoms): 694 to 1,978 s each on 16 vCPUs (AMD EPYC, Intel Xeon).", "relaxation of the lowest candidates by B3LYP-D4 in C-PCM water, in PySCF, 6 runs (25 atoms): 299 to 890 s each on 16 vCPUs (AMD EPYC).", "search by a learned potential (OrbMol-v2) plus a model of solvation, 5 runs (12 to 25 atoms): 88 to 2,237 s each on 16 vCPUs (AMD EPYC).", "vibrations by B3LYP-D4 in C-PCM water, in PySCF, 10 runs (25 atoms): 741 to 1,586 s each on 32 vCPUs (AMD EPYC, Intel Xeon).", "def2-TZVPD single points in PySCF, in four functionals in SMD water, and in ωB97M-V also in C-PCM and a vacuum, 14 runs (25 atoms): 705 to 1,248 s each on 8 vCPUs (AMD EPYC, Intel Xeon).", "relaxation of the lowest candidates by B3LYP-D4 in C-PCM water, in PySCF (12 atoms): 713 s on 8 vCPUs (AMD EPYC).", "vibrations by B3LYP-D4 in C-PCM water, in PySCF (12 atoms): 223 s on 16 vCPUs (AMD EPYC).", "relaxation of the lowest candidates by B3LYP-D4 in C-PCM water, in PySCF, 4 runs (4 to 13 atoms): 19 to 189 s each on 4 vCPUs (AMD EPYC).", "vibrations by B3LYP-D4 in C-PCM water, in PySCF, 4 runs (4 to 13 atoms): 13 to 184 s each on 4 vCPUs (AMD EPYC, Intel Xeon).", "search by a learned potential (OrbMol-v2) plus a model of solvation, 3 runs (4 to 9 atoms): 51 to 290 s each on 4 vCPUs (AMD EPYC).", "def2-TZVPD single points in PySCF, in four functionals in SMD water, and in ωB97M-V also in C-PCM and a vacuum, 5 runs (4 to 13 atoms): 22 to 436 s each on 4 vCPUs (AMD EPYC, Intel Xeon)."]}